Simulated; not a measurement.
{"formula": "Pt3Zn3Ga", "space_group": "R-3m", "property": "relaxed structure and formation energy", "method": {"name": "r²SCAN", "program": "our DFT code", "known_error": "On alloys and other crystals with few anions or none in our tests, it missed measured formation enthalpies by 0.05 eV per atom and volumes by 1.5% on average. Its competing phases and elements may have used any of our builds. Put on one zero, their energies agreed within 0.13 meV per atom in nine of ten, but about one magnetic run in fifty ended in another state."}, "notes": ["A learned potential took the relaxation's first steps, and DFT finished it. No distortion of lower symmetry was looked for, except any that an order of spins or orbitals brings, so the crystal may be unstable against one.", "The values with spin–orbit coupling rest on a further run, with no atom moved. All the others leave it out. In our tests on six compounds, our DFT code and VASP differed by 0.01 eV per atom on average in the coupling's effect on the formation energy.", "The hull is built from a list of measured and predicted phases of these elements, in the same method. Most of those were relaxed by a learned potential and then loosely by DFT, which in a few left the potential's cell as it was.", "In our tests the cohesive energies of 22 transition metals missed by 0.4 eV per atom on average, and a compound carries its elements' errors in proportion.", "The states at the Fermi level are averaged over about 0.1 eV.", "The formation energy is relative to fcc Pt, hcp Zn and α-Ga.", "Our list of phases has no other structure of this formula, so none was compared."], "structure": {"cell": {"a": 8.491, "c": 5.261}, "sites": [["Pt", "9d", 0.5, 0, 0.5], ["Zn", "9e", 0.5, 0, 0], ["Ga", "3a", 0, 0, 0]], "relaxed_in": "r²SCAN", "before_relaxation": {"source": "a calculated one from the Alexandria database", "space_group": "R-3m", "cell": {"a": 8.574, "c": 5.334}, "sites": [["Pt", "9d", 0.5, 0, 0.5], ["Zn", "9e", 0.5, 0, 0], ["Ga", "3a", 0, 0, 0]]}}, "values": {"formation_energy_eV_per_atom": -0.528, "energy_above_hull_meV_per_atom": 80, "cohesive_energy_eV_per_atom": 4.0, "band_gap_eV": 0.0, "states_at_fermi_level_per_eV_per_atom": 0.26, "unenhanced_sommerfeld_coefficient_mJ_per_K2_per_mol_of_atoms": 0.61, "density_g_per_cm3": 12.91, "volume_Å3_per_atom": 15.64, "magnetic_order": "none", "formation_energy_with_spin_orbit_eV_per_atom": -0.497, "band_gap_with_spin_orbit_eV": 0.0, "states_at_fermi_level_with_spin_orbit_per_eV_per_atom": 0.26, "dimensions_of_bonding": 3, "is_polar": false, "nearest_neighbours_Å": {"Pt–Ga": 2.6, "Pt–Zn": 2.6}, "neighbours": {"Pt": "6 Zn (4 at 2.60 and 2 at 2.63 Å), 2 Ga at 2.60 Å and 4 Pt at 3.01 Å [distorted cuboctahedron]", "Zn": "6 Pt (4 at 2.60 and 2 at 2.63 Å), 4 Zn at 3.01 Å and 2 Ga at 3.01 Å", "Ga": "6 Pt at 2.60 Å and 6 Zn at 3.01 Å"}, "lowest_mixture_of_other_formulas": [{"formula": "PtZn", "space_group": "P4/mmm", "share_of_atoms": 0.371, "formation_energy_eV_per_atom": -0.632, "structure_is_from": "the Materials Project"}, {"formula": "Pt2ZnGa2", "space_group": "P-3m1", "share_of_atoms": 0.357, "formation_energy_eV_per_atom": -0.633, "structure_is_from": "Alexandria"}, {"formula": "Pt7Zn12", "space_group": "Pbam", "share_of_atoms": 0.271, "formation_energy_eV_per_atom": -0.542, "structure_is_from": "the Materials Project"}], "energy_above_that_mixture_meV_per_atom": 80}, "notes_on_the_results": {"notes": ["No lower state came from starting with parallel spins."]}, "run_times": {"relaxation_and_ground_state": ["The learned potential PET-MAD, first guess at the structure, which DFT may not use (7 atoms): 7 s on 4 vCPUs (AMD EPYC).", "Our DFT code, r²SCAN single point, 5 runs (7 atoms): from 9 s (7×7×7 k-mesh, light settings) to 16 s (10×10×10 k-mesh) on 4 vCPUs (AMD EPYC), summing to 58 s.", "Our DFT code, r²SCAN relaxation (7 atoms, 7×7×7 k-mesh, 5 steps): 18 s on 4 vCPUs (AMD EPYC).", "Our DFT code, r²SCAN relaxation (7 atoms, 10×10×10 k-mesh, 4 steps): 12 s on 16 vCPUs (AMD EPYC).", "Our DFT code, r²SCAN single point with band energies (7 atoms, 8×8×8 k-mesh, bands at 249 k-points): 6 s on 16 vCPUs (AMD EPYC).", "Our DFT code, r²SCAN single point with density of states (7 atoms, 6×6×6 k-mesh, 12×12×12 k-mesh for the density of states): 17 s on 4 vCPUs (AMD EPYC).", "Our DFT code, r²SCAN+SOC single point with density of states (7 atoms, 6×6×6 k-mesh, 12×12×12 k-mesh for the density of states): 20 s on 16 vCPUs (AMD EPYC).", "Together these used 17 vCPU-minutes."]}}